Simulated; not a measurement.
{"formula": "CsH4F5", "space_group": "I4_1/a", "property": "spin–orbit splittings at the band edges", "method": {"name": "r²SCAN with spin–orbit coupling", "program": "dft", "known_error": "In our tests on 11 semiconductors with no atom heavier than tellurium, r²SCAN's split-off energies were typically 5% under the measured ones (in Carrier and Wei, arXiv:cond-mat/0403409), while its gaps are usually too narrow, and its spin splittings have had only one test against measurement (Sakano et al., arXiv:1205.3005)."}, "notes": ["The bands, and so the gap, were made self-consistent with spin–orbit coupling, with no atom moved.", "The crystal has an inversion, which with time reversal keeps every level twofold, so no band's spins are split.", "Coordinates of k are in the reciprocal axes of the conventional cell.", "The remaining notes are on the crystal's structure and ground state.", "The gap of a halide in r²SCAN is typically 25 to 35% too narrow, by our tests."], "values": {"r²SCAN_gap_without_the_coupling_eV": 8.25, "r²SCAN_gap_with_the_coupling_eV": 8.22, "valence_top_at": "near k = (0.42, 0.08, 0.08)", "conduction_bottom_at": "Γ", "valence_spin_splitting_meV": 0, "valence_spin_splitting_coefficient_α_eV_Å": 0, "conduction_spin_splitting_meV": 0, "conduction_spin_splitting_coefficient_α_eV_Å": 0}, "structure": {"origin_choice": 2, "cell": {"a": 6.683, "c": 13.877}, "sites": [["Cs", "4a", 0, 0.25, 0.125], ["H", "16f", 0.1196, 0.1159, 0.6869], ["F", "4b", 0, 0.25, 0.625], ["F", "16f", 0.1972, 0.0238, 0.7256]], "relaxed_in": "r²SCAN", "starting_structure": "a guess, made by putting other elements into another crystal's structure, and relaxing or resizing it with learned potentials"}, "ground_state": {"method": "r²SCAN", "program": "dft", "energy_above_hull_meV_per_atom": 0, "magnetic_order": "none"}, "notes_on_the_results": {"notes": ["Without the coupling, neither edge is a threefold level that lies clear of the other bands, so no split-off energy is given."]}, "run_times": {"this_property": ["r²SCAN+SOC single point with band energies (20 atoms, 32 k-points, with a search for the band edges over many further k-points): 10 s on 16 vCPUs (AMD EPYC)."]}}